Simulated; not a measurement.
{"formula": "K3Mn2SnBr9", "space_group": "P-3m1", "property": "effective masses", "method": {"name": "r²SCAN+U+rVV10 without spin–orbit coupling or phonons, as the bare bands' conductivity masses, averaged over each edge's carriers at 300 K", "program": "The DFT code and BoltzTraP2 26.3.1", "known_error": "We have no test on magnets, whose masses depend strongly on the functional and the U."}, "notes": ["A carrier's mass is the harmonic mean over directions.", "The distance to the next band is the least at one k-point, among the states within 0.1 eV of the edge.", "Spin–orbit coupling on its heavy atoms can change the masses markedly.", "The moments are held in their order, which a real crystal may have lost at 300 K. Another order, even of nearly the same energy, can halve or double a heavy mass.", "These masses can depend strongly on the U, and with the same U two codes differed by a quarter in one of our tests. Real carriers in such a crystal may hop as small polarons, which are left out.", "The remaining notes are on the crystal's structure and ground state.", "In our tests on five chlorides and bromides, the gap in r²SCAN with a U was up to 1.5 eV too narrow.", "r²SCAN+U+rVV10 can choose the wrong magnetic order, or give one to a crystal that really has none."], "caution": "The crystal's structure or ground state is in some doubt; see the notes after the results.", "values": {"electron_mass_mₑ": 0.36, "electron_masses_by_direction_mₑ": {"in the ab plane": 0.35, "along c": 0.38}, "electron_density_of_states_mass_mₑ": 0.34, "effective_density_of_conduction_states_at_300_K_per_cm3": 5e+18, "conduction_bottom_at": "A", "distance_to_the_next_conduction_band_of_its_spin_eV": 0.66, "hole_mass_mₑ": 1.3, "hole_masses_by_direction_mₑ": {"in the ab plane": 0.93, "along c": 6.3}, "hole_density_of_states_mass_mₑ": 2.1, "effective_density_of_valence_states_at_300_K_per_cm3": 7.7e+19, "valence_top_at": "K", "distance_to_the_next_valence_band_of_its_spin_eV": 1.01}, "structure": {"cell": {"a": 7.64, "c": 9.656}, "sites": [["K", "1a", 0, 0, 0], ["K", "2d", "1/3", "2/3", 0.2915], ["Mn", "2d", "1/3", "2/3", 0.841], ["Sn", "1b", 0, 0, 0.5], ["Br", "3e", 0.5, 0, 0], ["Br", "6i", 0.1705, 0.8295, 0.6854]], "relaxed_in": "r²SCAN+U+rVV10 (U = 1.7 eV on Mn)", "starting_structure": "a calculated one from the Alexandria database"}, "ground_state": {"method": "r²SCAN+U+rVV10", "program": "dft", "energy_above_hull_meV_per_atom": 79, "magnetic_order": "antiferromagnetic"}, "notes_on_the_results": {"notes": ["The remaining notes are on the crystal's structure and ground state.", "In rougher runs, whose k-points may differ, another magnetic order lies only 2.3 meV per Mn above the one that is given, and has a gap in r²SCAN+U+rVV10 that is about 0.4 eV narrower."]}, "run_times": {"this_property": ["r²SCAN+U+rVV10 single point with band energies, 6 runs (15 atoms, 100 k-points, spin-polarised): from 27 s (bands at 24 k-points) to 2.0 min (bands at 320 k-points) on 16 vCPUs (Intel Xeon), summing to 7.3 min.", "BoltzTraP2, band interpolation and Boltzmann transport (15 atoms, 4 bands, 407 irreducible k-points): 9 s on 4 vCPUs (AMD EPYC).", "Together these used 2.0 vCPU-hours."]}}